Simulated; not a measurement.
{"formula": "Cs2Li2HfS4", "space_group": "C2/m", "property": "electric field gradients and quadrupole couplings", "method": {"name": "r²SCAN", "program": "dft", "known_error": "In our tests on 74 crystals, 83 quadrupole couplings of various elements lay typically 10% from the measured ones, and within 25% four times in five, though small ones can be far off."}, "notes": ["The gradients are for atoms at rest. Vzz is the tensor's principal value of largest size. A coupling is the size of eQVzz/h, for the isotope's tabulated quadrupole moment Q (Stone, IAEA, INDC(NDS)-0833, 2021). A site's number counts its element's sites in the structure's order.", "Spin–orbit coupling is left out, which can move the gradients at and beside Hf. In our tests it moved some heavy elements' by next to nothing, and Bi's in Bi₂Se₃ by over half.", "The remaining notes are on the crystal's structure and ground state.", "The gap in r²SCAN is typically 20 to 30% too narrow, by our tests."], "caution": "Some of these results are doubtful; see the notes after them.", "values": {"sites": {"Cs": {"Vzz_1e21_V_per_m2": -10.4, "asymmetry": 0.18, "isotope": "133Cs", "quadrupole_coupling_size_MHz": 0.864, "highest_NQR_line_MHz": 0.185}, "Li": {"Vzz_1e21_V_per_m2": -0.06, "asymmetry": 0.54, "Vzz_axis": "along b", "isotope": "7Li", "quadrupole_coupling_size_MHz": 0.058, "highest_NQR_line_MHz": 0.03}, "Hf": {"Vzz_1e21_V_per_m2": -15.2, "asymmetry": 0.62, "isotope": "177Hf", "quadrupole_coupling_size_MHz": 1235, "highest_NQR_line_MHz": 254}, "S1": {"Vzz_1e21_V_per_m2": -2.52, "asymmetry": 0.8, "isotope": "33S", "quadrupole_coupling_size_MHz": 4.23, "highest_NQR_line_MHz": 2.33}, "S2": {"Vzz_1e21_V_per_m2": -3.88, "asymmetry": 0.86, "isotope": "33S", "quadrupole_coupling_size_MHz": 6.52, "highest_NQR_line_MHz": 3.63}}}, "structure": {"cell": {"a": 14.686, "b": 3.948, "c": 7.915, "beta": 108.16}, "sites": [["Cs", "4i", 0.1399, 0, 0.5615], ["Li", "4i", 0.3212, 0, 0.0189], ["Hf", "2a", 0, 0, 0], ["S", "4i", 0.1817, 0, 0.1442], ["S", "4i", 0.4841, 0, 0.2076]], "relaxed_in": "r²SCAN", "starting_structure": "a calculated one from the Alexandria database"}, "ground_state": {"method": "r²SCAN", "program": "dft", "energy_above_hull_meV_per_atom": 34, "magnetic_order": "none"}, "notes_on_the_results": {"notes": ["Where the asymmetry is near 1, Vzz's sign and axis say little."]}, "run_times": {"this_property": ["r²SCAN single point with electric field gradients (9 atoms, 200 k-points): 23 s on 4 vCPUs (Intel Xeon)."]}}